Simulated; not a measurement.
{"formula": "CsZn2CrI8", "space_group": "R-3", "property": "relaxed structure and formation energy", "method": {"name": "r²SCAN+U+rVV10 (U = 1 eV on Cr)", "program": "our DFT code", "known_error": "On oxides and halides with a U in our tests, it missed measured formation enthalpies by 0.03 eV per atom and volumes by 2% on average. Its competing phases and elements may have used any of our builds. Put on one zero, their energies agreed within 0.13 meV per atom in nine of ten, but about one magnetic run in fifty ended in another state."}, "notes": ["A learned potential took the relaxation's first steps, and DFT finished it. No distortion of lower symmetry was looked for, except any that an order of spins or orbitals brings, so the crystal may be unstable against one.", "The values with spin–orbit coupling rest on a further run, with no atom moved and the spins started along c. All the others leave it out. In our tests on six compounds, our DFT code and VASP differed by 0.01 eV per atom on average in the coupling's effect on the formation energy.", "The hull is built from a list of measured and predicted phases of these elements, in the same method. Most of those were relaxed by a learned potential and then loosely by DFT, which in a few left the potential's cell as it was.", "The energies of the metals with a U, and of O₂, F₂ and Cl₂, each have a shift that is fitted to measured formation enthalpies.", "A label such as I1 counts that element's sites, in the structure's order.", "The formation energy is relative to bcc Cs, hcp Zn, Cr's fitted energy and solid I₂.", "Our list of phases has no other structure of this formula, so none was compared.", "In our tests on five chlorides and bromides, the gap in r²SCAN with a U was up to 1.5 eV too narrow.", "With spin–orbit coupling a gap in r²SCAN+U+rVV10 is usually too narrow, so it needn't be nearer the real one than the gap without.", "r²SCAN+U+rVV10 can choose the wrong magnetic order, or give one to a crystal that really has none."], "caution": "Some of these results are doubtful; see the notes after them.", "values": {"formation_energy_eV_per_atom": -0.784, "energy_above_hull_meV_per_atom": 55, "band_gap_eV": 0.83, "gap_is_direct": false, "least_direct_gap_eV": 0.88, "density_g_per_cm3": 4.99, "volume_Å3_per_atom": 36.9, "magnetic_order": "ferromagnetic", "kind_of_order_is_decided_in_this_method": false, "net_moment_μB_per_formula_unit": 3.0, "formation_energy_with_spin_orbit_eV_per_atom": -0.771, "band_gap_with_spin_orbit_eV": 0.63, "dimensions_of_bonding": 3, "is_polar": false, "nearest_neighbours_Å": {"Zn–I": 2.54, "Cr–I": 2.76, "Cs–I": 4.09}, "neighbours": {"Cs": "12 I (6 at 4.09 and 6 at 4.20 Å) [CsI₁₂ cuboctahedron]", "Zn": "4 I (1 at 2.54 and 3 at 2.64 Å) [ZnI₄ tetrahedron]", "Cr": "6 I at 2.76 Å [CrI₆ octahedron]", "I1": "1 Zn at 2.54 Å and 3 Cs at 4.09 Å", "I2": "1 Zn at 2.64 Å, 1 Cr at 2.76 Å (Zn–I–Cr 122°) and 1 Cs at 4.20 Å"}, "lowest_mixture_of_other_formulas": [{"formula": "ZnI2", "space_group": "I4_1/acd", "share_of_atoms": 0.375, "formation_energy_eV_per_atom": -0.673, "structure_is_from": "the Materials Project"}, {"formula": "CrI3", "space_group": "R-3", "share_of_atoms": 0.333, "formation_energy_eV_per_atom": -0.567, "structure_is_by_analogy": true}, {"formula": "Cs2ZnI4", "space_group": "P2_1/m", "share_of_atoms": 0.292, "formation_energy_eV_per_atom": -1.361, "structure_is_by_analogy": true}], "energy_above_that_mixture_meV_per_atom": 55}, "structure": {"cell": {"a": 7.075, "c": 30.651}, "sites": [["Cs", "3a", 0, 0, 0], ["Zn", "6c", 0, 0, 0.2442], ["Cr", "3b", 0, 0, 0.5], ["I", "6c", 0, 0, 0.3271], ["I", "18f", 0.0063, 0.3604, 0.2191]], "relaxed_in": "r²SCAN+U+rVV10 (U = 1 eV on Cr)", "before_relaxation": {"source": "a calculated one from the Alexandria database", "space_group": "R-3", "cell": {"a": 7.134, "c": 35.476}, "sites": [["Cs", "3a", 0, 0, 0], ["Zn", "6c", 0, 0, 0.2342], ["Cr", "3b", 0, 0, 0.5], ["I", "6c", 0, 0, 0.3071], ["I", "18f", 0.012, 0.3646, 0.2124]]}}, "notes_on_the_results": {"notes": ["The crystal's relaxation moved far from the starting structure.", "Through its 4 I, Zn shares corners with 3 Cr. Through its 6 I, Cr shares corners with 6 Zn. That count leaves out Cs.", "The magnetic order is undecided, since the lowest states are too close to rank with confidence. The spins lie 7.1 Å or more apart and hardly couple, so they would be paramagnetic at all but the lowest temperatures.", "Occupations of the d shells' natural orbitals, out of 1 for each spin, with U = 1 eV on Cr: Cr, majority 0.99 × 3, 0.53 × 2 and minority 0.23 × 2, 0.07, 0.06 × 2.", "The band gap is indirect, from a point near k = (0.29, 0.37, 0.17) to a point near k = (0.29, 0.1, 0.83). At their nearest, the two edges' k-points lie 0.23 Å⁻¹ apart. Both edges of the gap belong to the majority spin. The least direct gap within one spin lies at a point near k = (0.29, 0.15, 0.92). Here k is in the reciprocal axes of the conventional cell."]}, "run_times": {"relaxation_and_ground_state": ["The learned potential PET-OMat, first guess at the structure, which DFT may not use (12 atoms): 10 s on 4 vCPUs (AMD EPYC).", "Our DFT code, r²SCAN+U+rVV10 single point (12 atoms, 25 k-points, spin-polarised): 32 s on 4 vCPUs (Intel Xeon).", "Our DFT code, r²SCAN+U+rVV10 single point, 13 runs (spin-polarised): from 7 s (12 atoms, 50 k-points, light settings) to 60 s (24 atoms, 64 k-points, light settings) on 16 vCPUs (Intel Xeon), summing to 4.8 min.", "Our DFT code, r²SCAN+U+rVV10 relaxation, 5 runs (spin-polarised): from 9 s (12 atoms, 49 k-points, 2 steps) to 33 s (24 atoms, 64 k-points, 2 steps) on 16 vCPUs (Intel Xeon), summing to 2.0 min.", "Our DFT code, r²SCAN+U+rVV10 single point with band energies, 4 runs (12 atoms, spin-polarised): from 22 s (32 k-points, bands at 16 k-points) to 48 s (128 k-points, bands at 46 k-points) on 16 vCPUs (Intel Xeon), summing to 2.2 min.", "Our DFT code, r²SCAN+U+rVV10+SOC single point with band energies, 2 runs (12 atoms, 32 k-points): 42 s (bands at 16 k-points) and 44 s (with a search for the band edges over many further k-points) on 16 vCPUs (Intel Xeon).", "Together these used 2.8 vCPU-hours."]}}